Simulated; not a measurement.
{"formula": "ScP3O9", "space_group": "Cc", "property": "band gap", "method": {"name": "HSE06, without phonons or spin–orbit coupling, but for the values that name the coupling", "program": "dft"}, "notes": ["HSE06's band edges were sought on its k-mesh, at points where the ground state's bands lie at or near their edges, and where its own levels pointed to a narrower gap. So a place that symmetry doesn't fix is usually taken from those bands, and is only rough.", "Coordinates of k are in the reciprocal axes of the conventional cell."], "caution": "The crystal's structure or ground state is in some doubt; see the notes after the results.", "values": {"band_gap_eV": 7.34, "gap_type": "indirect", "valence_top_at": "near k = (0.56, 0, −0.67)", "conduction_bottom_at": "Γ", "least_direct_gap_eV": 7.41, "least_direct_gap_at": "Γ", "band_gap_with_spin_orbit_eV": 7.33}, "structure": {"cell": {"a": 13.619, "b": 6.569, "c": 9.718, "beta": 127.13}, "sites": [["Sc", "4a", 0, 0.2358, 0], ["P", "4a", 0.1439, 0.1044, 0.829], ["P", "4a", 0.2417, 0.4329, 0.7285], ["P", "4a", 0.3543, 0.0851, 0.6691], ["O", "4a", 0.0397, 0.1228, 0.8393], ["O", "4a", 0.1285, 0.0444, 0.2018], ["O", "4a", 0.1536, 0.4182, 0.0952], ["O", "4a", 0.1709, 0.323, 0.7908], ["O", "4a", 0.2599, 0.2615, 0.6295], ["O", "4a", 0.2692, 0.067, 0.0145], ["O", "4a", 0.3621, 0.4905, 0.3824], ["O", "4a", 0.3974, 0.0217, 0.3318], ["O", "4a", 0.4488, 0.1678, 0.653]], "relaxed_in": "r²SCAN", "starting_structure": "a calculated one from the Materials Cloud three-dimensional crystals database, as copied in the data set Massive Atomic Diversity"}, "ground_state": {"method": "r²SCAN", "program": "dft", "energy_above_hull_meV_per_atom": 8, "band_gap_eV": 5.82, "magnetic_order": "none"}, "notes_on_the_results": {"notes": ["The gap with spin–orbit coupling is HSE06's, less the 0.01 eV that the coupling takes from the gap in r²SCAN on this structure.", "The remaining notes are on the crystal's structure and ground state.", "The crystal lies 8 meV per atom above another structure of this formula, one from the Materials Project in space group I-43d."], "on_the_method": {"known_error": "In our tests on 19 crystals other than halides to which it gave over 6 eV, HSE06 missed the measured gap, mostly an edge of absorption, by 0.65 eV on average, and was usually too narrow."}}, "run_times": {"this_property": ["HSE06 single point with band energies (26 atoms, 18 k-points, bands at 2 k-points): 23 s on 16 vCPUs (AMD EPYC).", "r²SCAN+SOC single point with band energies (26 atoms, 36 k-points, with a search for the band edges over many further k-points): 81 s on 16 vCPUs (AMD EPYC).", "Together these used 28 vCPU-minutes.", "Of these, the runs added for a study of the band edges with spin–orbit coupling (methods run: r²SCAN+SOC) used 22 vCPU-minutes.", "A calculation may also rest on runs that weren't added for it."]}}